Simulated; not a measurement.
{"series": "Ions by the loss of NH2 from SiClₙ(NH2)2, in the gas", "what_changes": "the number of Cl ligands, n", "about": "These values are gathered from the members' own records, and the series may have further members that aren't given here. A pair of members is compared in the methods that have both. The methods disagree on it if two put it in opposite orders, each by more than any stated margin, and it's otherwise too close to tell if one is within that margin. Signs are counted likewise. A percentage is null where the mean size is within the margin. Agreement between methods doesn't show that they're right.", "quantities": [{"quantity": "the threshold at 0 K of dissociative attachment, with the electron on what is lost, in eV", "methods_and_checks": ["A threshold is the least energy that an electron has to bring for the parts at rest, with no barrier or resonance calculated, and a negative one means that the step gives out energy. Single points in PySCF, in a triple-zeta basis with diffuse functions (quadruple zeta for CCSD(T)), on ωB97X-D3(BJ) structures, with a shared spin–orbit shift and, unless the value is vertical, zero-point energy. A member may never have been made. Each ion has the lowest form that any start reached. Other isomers weren't searched for, and may lie lower. Thresholds of attachment aren't checked against measurements."], "members": [{"member": "e⁻ + Si(NH2)2 → Si(NH2) + NH2⁻", "ωB97M-V": 3.67, "PBE0-D3(BJ)": 3.59, "r²SCAN-D4": 3.52, "B2GP-PLYP-D3(BJ)": 3.58, "CCSD(T)": 3.53}, {"member": "e⁻ + SiCl(NH2)2 → SiCl(NH2) + NH2⁻", "ωB97M-V": 1.69, "PBE0-D3(BJ)": 2.05, "r²SCAN-D4": 2.09, "B2GP-PLYP-D3(BJ)": 1.87, "CCSD(T)": 1.75}, {"member": "e⁻ + SiCl2(NH2)2 → SiCl2(NH2) + NH2⁻", "ωB97M-V": 4.15, "PBE0-D3(BJ)": 4.02, "r²SCAN-D4": 3.9, "B2GP-PLYP-D3(BJ)": 4.05, "CCSD(T)": 4.06}], "agreement": {"margin": 0.05, "all methods": {"on_each_member's_sign": {"agree": 3, "disagree": 0}, "on_each_pair's_order": {"agree": 3, "disagree": 0}}, "PBE0-D3(BJ) against ωB97M-V": {"on_each_member's_sign": {"agree": 3, "disagree": 0}, "on_each_pair's_order": {"agree": 3, "disagree": 0}, "mean_difference": 0.05, "mean_absolute_difference_as_percent_of_the_mean_size": 6.0, "mean_absolute_difference_in_changes_between_members_as_percent_of_their_mean_size": 19.9}, "r²SCAN-D4 against ωB97M-V": {"on_each_member's_sign": {"agree": 3, "disagree": 0}, "on_each_pair's_order": {"agree": 3, "disagree": 0}, "mean_difference": 0.0, "mean_absolute_difference_as_percent_of_the_mean_size": 8.4, "mean_absolute_difference_in_changes_between_members_as_percent_of_their_mean_size": 26.4}, "B2GP-PLYP-D3(BJ) against ωB97M-V": {"on_each_member's_sign": {"agree": 3, "disagree": 0}, "on_each_pair's_order": {"agree": 3, "disagree": 0}, "mean_difference": -0.00333, "mean_absolute_difference_as_percent_of_the_mean_size": 3.9, "mean_absolute_difference_in_changes_between_members_as_percent_of_their_mean_size": 11.4}, "CCSD(T) against ωB97M-V": {"on_each_member's_sign": {"agree": 3, "disagree": 0}, "on_each_pair's_order": {"agree": 3, "disagree": 0}, "mean_difference": -0.0567, "mean_absolute_difference_as_percent_of_the_mean_size": 3.0, "mean_absolute_difference_in_changes_between_members_as_percent_of_their_mean_size": 8.1}}}, {"quantity": "the threshold at 0 K of dissociative ionisation, in eV", "methods_and_checks": ["A threshold is the least energy that an electron has to bring for the parts at rest, with no barrier or resonance calculated, and a negative one means that the step gives out energy. Single points in PySCF, in a triple-zeta basis with diffuse functions (quadruple zeta for CCSD(T)), on ωB97X-D3(BJ) structures, with a shared spin–orbit shift and, unless the value is vertical, zero-point energy. A member may never have been made. Each ion has the lowest form that any start reached. Other isomers weren't searched for, and may lie lower. The check that follows covers only the members that are marked as within it. On 16 measured thresholds of dissociative ionisation (of halomethanes, three hydrides and three carbonyls), ωB97M-V is off by a mean of 0.25 eV (2.1%), which passes the limit of 3% that was set beforehand, as do its trends."], "members": [{"member": "e⁻ + Si(NH2)2 → Si(NH2)⁺ + NH2 + 2 e⁻", "ωB97M-V": 10.97, "PBE0-D3(BJ)": 11.1, "r²SCAN-D4": 11.08, "B2GP-PLYP-D3(BJ)": 11.01, "CCSD(T)": 11.08}, {"member": "e⁻ + SiCl(NH2)2 → SiCl(NH2)⁺ + NH2 + 2 e⁻", "ωB97M-V": 11.38, "PBE0-D3(BJ)": 11.42, "r²SCAN-D4": 11.33, "B2GP-PLYP-D3(BJ)": 11.39, "CCSD(T)": 11.48}, {"member": "e⁻ + SiCl2(NH2)2 → SiCl2(NH2)⁺ + NH2 + 2 e⁻", "ωB97M-V": 11.7, "PBE0-D3(BJ)": 11.64, "r²SCAN-D4": 11.55, "B2GP-PLYP-D3(BJ)": 11.65, "CCSD(T)": 11.75}], "agreement": {"margin": 0.05, "all methods": {"on_each_member's_sign": {"agree": 3, "disagree": 0}, "on_each_pair's_order": {"agree": 3, "disagree": 0}}, "PBE0-D3(BJ) against ωB97M-V": {"on_each_member's_sign": {"agree": 3, "disagree": 0}, "on_each_pair's_order": {"agree": 3, "disagree": 0}, "mean_difference": 0.0367, "mean_absolute_difference_as_percent_of_the_mean_size": 0.7, "mean_absolute_difference_in_changes_between_members_as_percent_of_their_mean_size": 26.0}, "r²SCAN-D4 against ωB97M-V": {"on_each_member's_sign": {"agree": 3, "disagree": 0}, "on_each_pair's_order": {"agree": 3, "disagree": 0}, "mean_difference": -0.03, "mean_absolute_difference_as_percent_of_the_mean_size": 0.9, "mean_absolute_difference_in_changes_between_members_as_percent_of_their_mean_size": 35.6}, "B2GP-PLYP-D3(BJ) against ωB97M-V": {"on_each_member's_sign": {"agree": 3, "disagree": 0}, "on_each_pair's_order": {"agree": 3, "disagree": 0}, "mean_difference": 0.0, "mean_absolute_difference_as_percent_of_the_mean_size": 0.3, "mean_absolute_difference_in_changes_between_members_as_percent_of_their_mean_size": 12.3}, "CCSD(T) against ωB97M-V": {"on_each_member's_sign": {"agree": 3, "disagree": 0}, "on_each_pair's_order": {"agree": 3, "disagree": 0}, "mean_difference": 0.0867, "mean_absolute_difference_as_percent_of_the_mean_size": 0.8, "mean_absolute_difference_in_changes_between_members_as_percent_of_their_mean_size": 8.2}}}, {"quantity": "the threshold at 0 K of dissociative attachment, with the electron on what remains, in eV", "methods_and_checks": ["A threshold is the least energy that an electron has to bring for the parts at rest, with no barrier or resonance calculated, and a negative one means that the step gives out energy. Single points in PySCF, in a triple-zeta basis with diffuse functions (quadruple zeta for CCSD(T)), on ωB97X-D3(BJ) structures, with a shared spin–orbit shift and, unless the value is vertical, zero-point energy. A member may never have been made. Each ion has the lowest form that any start reached. Other isomers weren't searched for, and may lie lower. Thresholds of attachment aren't checked against measurements."], "members": [{"member": "e⁻ + Si(NH2)2 → Si(NH2)⁻ + NH2", "note": "The singlet of Si(NH2)⁻ lies too close to its triplet to be sure of its spin.", "ωB97M-V": 4.41, "PBE0-D3(BJ)": 4.03, "r²SCAN-D4": 3.89, "B2GP-PLYP-D3(BJ)": 4.27, "CCSD(T)": 4.22}, {"member": "e⁻ + SiCl(NH2)2 → SiCl(NH2)⁻ + NH2", "ωB97M-V": 2.29, "PBE0-D3(BJ)": 2.3, "r²SCAN-D4": 2.3, "B2GP-PLYP-D3(BJ)": 2.37, "CCSD(T)": 2.31}, {"member": "e⁻ + SiCl2(NH2)2 → SiCl2(NH2)⁻ + NH2", "ωB97M-V": 2.48, "PBE0-D3(BJ)": 2.46, "r²SCAN-D4": 2.43, "B2GP-PLYP-D3(BJ)": 2.53, "CCSD(T)": 2.53}], "agreement": {"margin": 0.05, "all methods": {"on_each_member's_sign": {"agree": 3, "disagree": 0}, "on_each_pair's_order": {"agree": 3, "disagree": 0}}, "PBE0-D3(BJ) against ωB97M-V": {"on_each_member's_sign": {"agree": 3, "disagree": 0}, "on_each_pair's_order": {"agree": 3, "disagree": 0}, "mean_difference": -0.13, "mean_absolute_difference_as_percent_of_the_mean_size": 4.5, "mean_absolute_difference_in_changes_between_members_as_percent_of_their_mean_size": 18.4}, "r²SCAN-D4 against ωB97M-V": {"on_each_member's_sign": {"agree": 3, "disagree": 0}, "on_each_pair's_order": {"agree": 3, "disagree": 0}, "mean_difference": -0.187, "mean_absolute_difference_as_percent_of_the_mean_size": 6.3, "mean_absolute_difference_in_changes_between_members_as_percent_of_their_mean_size": 25.0}, "B2GP-PLYP-D3(BJ) against ωB97M-V": {"on_each_member's_sign": {"agree": 3, "disagree": 0}, "on_each_pair's_order": {"agree": 3, "disagree": 0}, "mean_difference": -0.00333, "mean_absolute_difference_as_percent_of_the_mean_size": 2.9, "mean_absolute_difference_in_changes_between_members_as_percent_of_their_mean_size": 10.4}, "CCSD(T) against ωB97M-V": {"on_each_member's_sign": {"agree": 3, "disagree": 0}, "on_each_pair's_order": {"agree": 3, "disagree": 0}, "mean_difference": -0.04, "mean_absolute_difference_as_percent_of_the_mean_size": 2.8, "mean_absolute_difference_in_changes_between_members_as_percent_of_their_mean_size": 11.3}}}]}